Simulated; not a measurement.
{"formula": "BaMgTiF7", "space_group": "P2_1/c", "property": "magnetic ground state among collinear orders", "method": {"name": "r²SCAN+U (U = 1.4 eV on Ti)", "program": "dft", "known_error": "On oxides and halides with a U in our tests, it told rightly whether a magnet has a net moment or is an antiferromagnet in 158 of 184, missed measured ordered moments by 0.3 μB on average, and gave an order to 10 of 11 that really have none. Its competing phases and elements may have used any of our builds. Put on one zero, their energies agreed within 0.13 meV per atom in nine of ten, but about one magnetic run in fifty ended in another state."}, "notes": ["The moments are spins alone, and a site's is that within a sphere whose radius is about 0.4 of its atom's shortest bond.", "In our tests on five chlorides and bromides, the gap in r²SCAN with a U was up to 1.5 eV too narrow. We have tested no fluoride, whose gap may be several eV too narrow.", "A U can give moments to a compound with one d electron that really has none, as it does the metal SrVO₃, and VO₂, whose ions really pair."], "caution": "Some of these results are doubtful; see the notes after them.", "structure": {"cell": {"a": 5.631, "b": 9.882, "c": 9.553, "beta": 92.73}, "sites": [["Ba", "4e", 0.2325, 0.1817, 0.0006], ["Mg", "4e", 0.1916, 0.6057, 0.8102], ["Ti", "4e", 0.3066, 0.6101, 0.1883], ["F", "4e", 0.0219, 0.7162, 0.2506], ["F", "4e", 0.1085, 0.5396, 0.6272], ["F", "4e", 0.1254, 0.0544, 0.6263], ["F", "4e", 0.2443, 0.6908, 0.0019], ["F", "4e", 0.3768, 0.0499, 0.3743], ["F", "4e", 0.3913, 0.545, 0.3694], ["F", "4e", 0.4721, 0.715, 0.7486]], "relaxed_in": "r²SCAN+U (U = 1.4 eV on Ti)", "starting_structure": "a calculated one from the Materials Project"}, "values": {"magnetic_order": "ferromagnetic", "kind_of_order_is_decided_in_this_method": false, "net_moment_μB_per_formula_unit": 1.0, "magnetisation_T": 0.088, "site_moments_μB": {"Ti": 0.69}, "list_of_orders": [{"order": "spins opposed in all of the Ti–Ti pairs at 4.81 Å, all at 5.33 Å and half at 6.17 Å", "energy_meV_per_magnetic_atom": -0.1}, {"order": "spins opposed in all of the Ti–Ti pairs at 4.81 Å, all at 5.33 Å and all at 6.17 Å", "energy_meV_per_magnetic_atom": -0.1}, {"order": "spins opposed in all of the Ti–Ti pairs at 4.81 Å, all at 5.33 Å and none at 6.17 Å", "energy_meV_per_magnetic_atom": -0.1}, {"order": "spins opposed in all of the Ti–Ti pairs at 4.81 Å, none at 5.33 Å and all at 6.17 Å", "energy_meV_per_magnetic_atom": -0.1}, {"order": "parallel spins", "energy_meV_per_magnetic_atom": 0}]}, "ground_state": {"method": "r²SCAN+U", "program": "dft", "energy_above_hull_meV_per_atom": 1}, "notes_on_the_results": {"notes": ["By their coarse meshes of k-points, the list's energies can be several meV off.", "The lowest orders that were compared lie within 1 meV per magnetic atom of each other, so in this method the crystal would order only below about 10 K, if at all, unless other pairs of spins couple more strongly.", "The magnetic order is undecided, since the lowest states are too close to rank with confidence. One of them has opposed spins and no net moment, and the values are for another.", "No state is clearly lower than this one, of those found from 14 collinear starts. The list's distances and energies, per Ti, are from rougher runs with fewer k-points, on the structure relaxed from parallel spins. With the two compared states relaxed and with the full k-points, the lowest of them lies 0.1 meV per Ti below this state, which is too little to count. The gap depends on the order: in r²SCAN+U and on the same k-points, another state, with opposed spins and no net moment, has a gap that is 0.07 eV wider. The list leaves out further states, from −0.1 up.", "The electrons with a U may settle in several states, and this is the lowest that a search found in this cell."]}}